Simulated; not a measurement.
{"formula": "BaCuGe", "space_group": "P2_13", "property": "plasma frequency and Fermi velocity", "method": {"name": "r²SCAN", "program": "The DFT code and BoltzTraP2 26.3.1", "known_error": "In our tests on 28 metals, its plasma frequencies missed the measured ones by 13% in the median and were mostly too high, most of all in the magnets Fe and FeSn, at 1.7 and 2.6 times the measured."}, "notes": ["BoltzTraP2 interpolated the bands from 295 irreducible k-points. The sums over the Fermi surface are at 300 K, without spin–orbit coupling. The plasma frequency is Drude's, unscreened. All electrons are taken to have one mean free path λ, which isn't calculated. Correlations that make electrons heavier are left out."], "structure": {"cell": {"a": 6.71}, "sites": [["Ba", "4a", 0.1228, 0.1228, 0.1228], ["Cu", "4a", 0.3995, 0.3995, 0.3995], ["Ge", "4a", 0.8377, 0.8377, 0.8377]], "relaxed_in": "r²SCAN", "starting_structure": "a calculated one from the Alexandria database"}, "values": {"plasma_frequency_eV": 1.84, "rms_fermi_velocity_1e5_m_per_s": 2.82, "resistivity_times_mean_free_path_1e-16_ohm_m2": 44.3}, "ground_state": {"method": "r²SCAN", "program": "dft", "energy_above_hull_meV_per_atom": 41, "magnetic_order": "none"}, "notes_on_the_results": {"notes": ["On their own k-mesh, these sums have 0.41 states per eV and atom at the Fermi level."]}, "run_times": {"this_property": ["r²SCAN single point with band energies (12 atoms, 250 k-points, bands at 22 k-points): 35 s on 4 vCPUs (Intel Xeon).", "r²SCAN single point with band energies, 6 runs (12 atoms, 250 k-points): from 16 s (bands at 121 k-points) to 97 s (bands at 320 k-points) on 16 vCPUs, summing to 4.1 min.", "BoltzTraP2, band interpolation and Boltzmann transport, 4 runs (12 atoms, 4 bands): from 2 s (22 irreducible k-points) to 4 s (295 irreducible k-points) on 4 vCPUs (AMD EPYC), summing to 10 s.", "Together these used 69 vCPU-minutes."]}}